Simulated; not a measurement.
{"formula": "Y2CoRuZn", "space_group": "Imm2", "property": "electric field gradients and quadrupole couplings", "method": {"name": "r²SCAN", "program": "dft", "known_error": "In our tests on 74 crystals, none a known magnet or with a U, 83 quadrupole couplings lay typically 10% from the measured ones, but small ones can be far off, and in four salts with nearly degenerate d orbitals Fe's Mössbauer splittings were mostly 1.6 to 3 times too large."}, "notes": ["The gradients are for atoms at rest. Vzz is the tensor's principal value of largest size. A coupling is the size of eQVzz/h, for the isotope's tabulated quadrupole moment Q (Stone, IAEA, INDC(NDS)-0833, 2021).", "The gradients are those of the magnetic state, whose order, uneven filling of the orbitals or slight distortion can give a site a gradient or an asymmetry that the structure's symmetry forbids. Where it makes a site's atoms differ, the largest is given. An NQR line leaves out the hyperfine field of that order, which would split it.", "The remaining notes are on the crystal's structure and ground state.", "r²SCAN puts the magnetic metals Cr, Fe and Co too low in energy beside many of their compounds, so one that has been made can seem unstable, most of all where that element is among its competing phases.", "r²SCAN can give a metal moments that are too large, or that the real one lacks, and can choose the wrong order."], "caution": "Some of these results are doubtful; see the notes after them.", "values": {"sites": {"Y": {"Vzz_1e21_V_per_m2": 7.12, "asymmetry": 0.89}, "Co": {"Vzz_1e21_V_per_m2": -3.86, "asymmetry": 0.24, "Vzz_axis": "along a", "isotope": "59Co", "quadrupole_coupling_size_MHz": 39.2, "highest_NQR_line_MHz": 8.34}, "Ru": {"Vzz_1e21_V_per_m2": 8.18, "asymmetry": 0.48, "isotope": "101Ru", "quadrupole_coupling_size_MHz": 91.0, "highest_NQR_line_MHz": 26.2}, "Zn": {"Vzz_1e21_V_per_m2": 7.87, "asymmetry": 0.68, "isotope": "67Zn", "quadrupole_coupling_size_MHz": 23.2, "highest_NQR_line_MHz": 6.47}}}, "structure": {"cell": {"a": 4.326, "b": 8.532, "c": 5.238}, "sites": [["Y", "4d", 0, 0.3033, 0], ["Co", "2a", 0, 0, 0.2501], ["Ru", "2a", 0, 0, 0.7217], ["Zn", "2b", 0, 0.5, 0.4997]], "relaxed_in": "r²SCAN", "starting_structure": "a calculated one from the Open Quantum Materials Database"}, "ground_state": {"method": "r²SCAN", "program": "dft", "energy_above_hull_meV_per_atom": 42, "magnetic_order": "antiferromagnetic", "kind_of_order_is_decided_in_this_method": false}, "notes_on_the_results": {"notes": ["By Löwdin's projections, Co's d orbitals hold 7.84 electrons, and dxy + dx²−y² − (dxz + dyz)/2 − dz² is −0.16, with z along the axis of Vzz. These counts move charge from anions to cations, so they compare only between sites with like neighbours, and to about 0.03 electron. A positive imbalance makes Vzz more positive, but uneven p orbitals, which aren't counted, often outweigh it.", "At Y, Ru and Zn, a coarser mesh of k-points may change the gradient by up to a quarter, or by 0.04 × 10²¹ V/m² where it is small.", "Where the asymmetry is near 1, Vzz's sign and axis say little.", "The remaining notes are on the crystal's structure and ground state.", "The magnetic order is undecided, since the lowest states are too close to rank with confidence.", "A non-collinear magnetic order, of which none was calculated, is likely to be lower."]}, "run_times": {"this_property": ["r²SCAN single point with electric field gradients, 2 runs (10 atoms, spin-polarised): 73 s (990 k-points) and 1.9 min (2,002 k-points) on 16 vCPUs.", "r²SCAN single point (10 atoms, 512 k-points, spin-polarised): 41 s on 16 vCPUs (AMD EPYC).", "Together these used 61 vCPU-minutes."]}}